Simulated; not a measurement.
{"formula": "Rh2Se3", "space_group": "Pbcn", "property": "Seebeck coefficient against doping and temperature", "of": {"carriers": "holes"}, "method": {"name": "Boltzmann equation at a constant relaxation time, on HSE06's bands with spin–orbit coupling, as our own script fitted them to its levels and r²SCAN's", "program": "The DFT code and BoltzTraP2 26.3.1", "known_error": "In our tests on five undoped semimetals at 300 K, it had the wrong sign in two, and missed the measured coefficients by 8 to 79 μV/K, while it gave another, Fe₂VAl, a false gap of about 1 eV. In later tests with the DFT code on ScAs and WSi₂, whose bands overlap by over 1 eV, it had the right signs, and missed their small coefficients by up to 7 μV/K. In our tests on 16 doped crystals with gaps under 1 eV in r²SCAN, it missed 66 measured coefficients by 20 μV/K in the median, and nine in ten by under 70."}, "notes": ["BoltzTraP2 interpolated the bands from 157 k-points that symmetry leaves distinct, and misses further points near the edges by about 3 meV.", "The undoped values hang on the gap, and the coefficient above all on the assumption that electrons and holes have the same relaxation time.", "Each mass is that of one parabolic band with as many holes and the same conductivity or Seebeck coefficient. Those are of the holes alone, and count the undoped crystal's own among them.", "The values without an axis are for grains of all orientations side by side.", "While one sign of carrier conducts, the coefficient depends on how the relaxation time changes with energy, and not on its length. The second set of values has scattering in proportion to the density of states, which in doped crystals missed measurements by more, nearly always falling short, and sometimes had the wrong sign.", "Doping only moves the Fermi level in the static crystal's bands, which is crude at 10²¹ per cm³. Phonon drag and polarons are left out, and whether the crystal can be so doped or so heated isn't calculated."], "caution": "Some of these results are doubtful; see the notes after them.", "values": {"net_doping_per_cm3": [1e+18, 1e+19, 1e+20, 1e+21], "seebeck_coefficient_microvolt_per_K": {"300 K": [331, 214, 47, 38], "600 K": [102, 173, 111, 76], "900 K": [60, 85, 155, 105]}, "seebeck_coefficient_with_scattering_by_density_of_states_microvolt_per_K": {"300 K": [356, 195, 7, 9], "600 K": [208, 192, 42, 17], "900 K": [145, 141, 76, 21]}, "seebeck_coefficient_by_axis_microvolt_per_K": {"a": {"300 K": [306, 200, 51, 35], "600 K": [84, 162, 128, 73], "900 K": [87, 112, 180, 103]}, "b": {"300 K": [357, 216, 53, 41], "600 K": [138, 192, 107, 80], "900 K": [62, 87, 146, 110]}, "c": {"300 K": [332, 224, 41, 40], "600 K": [91, 168, 103, 76], "900 K": [40, 67, 144, 104]}}, "conductivity_over_relaxation_time_1e18_per_ohm_m_s": {"300 K": [0.079, 0.65, 5.9, 30], "600 K": [0.7, 0.96, 5.1, 30], "900 K": [2.2, 2.3, 4.8, 30]}, "conductivity_over_relaxation_time_by_axis_1e18_per_ohm_m_s": {"a": {"300 K": [0.072, 0.57, 4.3, 35], "600 K": [0.6, 0.79, 4.1, 34], "900 K": [1.8, 2.0, 4.2, 32]}, "b": {"300 K": [0.068, 0.57, 5.5, 20], "600 K": [0.58, 0.83, 4.7, 21], "900 K": [1.9, 2.0, 4.2, 22]}, "c": {"300 K": [0.096, 0.81, 7.8, 35], "600 K": [0.92, 1.2, 6.5, 35], "900 K": [2.9, 3.0, 6.0, 34]}}, "undoped_seebeck_coefficient_microvolt_per_K": {"300 K": 135, "600 K": 90, "900 K": 56}, "undoped_seebeck_coefficient_with_scattering_by_density_of_states_microvolt_per_K": {"300 K": 319, "600 K": 208, "900 K": 145}, "undoped_seebeck_coefficient_by_axis_microvolt_per_K": {"a": {"300 K": 88, "600 K": 71, "900 K": 84}, "b": {"300 K": 239, "600 K": 128, "900 K": 59}, "c": {"300 K": 108, "600 K": 78, "900 K": 37}}, "undoped_conductivity_over_relaxation_time_1e18_per_ohm_m_s": {"300 K": 0.042, "600 K": 0.68, "900 K": 2.2}, "undoped_conductivity_over_relaxation_time_by_axis_1e18_per_ohm_m_s": {"a": {"300 K": 0.041, "600 K": 0.58, "900 K": 1.8}, "b": {"300 K": 0.032, "600 K": 0.56, "900 K": 1.9}, "c": {"300 K": 0.054, "600 K": 0.9, "900 K": 2.9}}, "undoped_carriers_of_each_sign_per_cm3": {"300 K": 4.4e+17, "600 K": 8.1e+18, "900 K": 3.2e+19}, "fermi_level_below_the_valence_band_top_eV": {"300 K": [-0.06, 0.01, 0.15, 0.44], "600 K": [-0.06, -0.03, 0.13, 0.43], "900 K": [-0.03, -0.02, 0.09, 0.41]}, "conductivity_mass_in_electron_masses": {"300 K": [0.45, 0.44, 0.48, 0.94], "600 K": [0.47, 0.47, 0.55, 0.94], "900 K": [0.57, 0.58, 0.64, 0.96]}, "seebeck_mass_in_electron_masses": {"300 K": [0.53, 0.51, 0.34, 1.3], "600 K": [0.45, 0.45, 0.45, 1.3], "900 K": [0.52, 0.53, 0.58, 1.3]}, "highest_power_factor_over_relaxation_time_1e10_W_per_m_K2_s": {"300 K": 4.4, "600 K": 17, "900 K": 33}, "doping_at_that_power_factor_per_cm3": {"300 K": 1e+21, "600 K": 1e+21, "900 K": 1e+21}, "seebeck_coefficient_at_that_power_factor_microvolt_per_K": {"300 K": 38, "600 K": 76, "900 K": 105}, "with_a_coefficient_of_at_least_100_microvolt_per_K": {"highest_power_factor_over_relaxation_time_1e10_W_per_m_K2_s": {"300 K": 3.2, "600 K": 6.4}, "doping_at_that_power_factor_per_cm3": {"300 K": 2e+19, "600 K": 6e+19}, "seebeck_coefficient_at_that_power_factor_microvolt_per_K": {"300 K": 160, "600 K": 137}}, "gap_of_these_bands_eV": 0.2}, "structure": {"cell": {"a": 8.958, "b": 6.328, "c": 6.468}, "sites": [["Rh", "8d", 0.1065, 0.248, 0.0337], ["Se", "4c", 0, 0.5472, 0.25], ["Se", "8d", 0.1515, 0.1096, 0.3949]], "relaxed_in": "r²SCAN", "starting_structure": "a calculated one from the Materials Project"}, "ground_state": {"method": "r²SCAN", "program": "dft", "energy_above_hull_meV_per_atom": 0, "magnetic_order": "none"}, "notes_on_the_results": {"notes": ["The bands are r²SCAN's, corrected by a fit to HSE06's own levels at 62 k-points. Near the edges the fit misses a point that is left out of it by about 30 meV, on average.", "The bands have a gap of 0.20 eV, against an overlap of 0.09 eV in r²SCAN with spin–orbit coupling. HSE06 was made self-consistent on a thin k-mesh, which can widen a narrow gap by about 0.05 eV.", "Within 0.3 eV of their top, the valence bands have maxima at Γ (one valley). Near the valence band's top the fit misses one of HSE06's own levels by 42 meV, so a valley there may be only the fit's, and the holes' masses and coefficients may be well off. Near the conduction band's bottom the fit misses one of HSE06's own levels by 31 meV.", "If the real crystal has a gap, even HSE06 may leave it too narrow or closed, since the structure was relaxed without one, which can move the bonds that set it.", "The undoped crystal's own electrons and holes change the coefficient by 10 μV/K or more up to 10¹⁸ per cm³ at 300 K, up to 10¹⁹ at 600 K and up to 10²⁰ at 900 K, and the second set's often at heavier doping and lower temperature too. Those values hang on the gap, and on giving electrons and holes the same relaxation time.", "The highest power factor is sought among the dopings of 10¹⁷ to 10²¹ per cm³ that give the coefficient the carriers' own sign, and leave the Fermi level within 0.5 eV of the gap. At 300, 600 and 900 K it is still rising at one of those limits. At 300 and 600 K its coefficient is under 100 μV/K in size, so the carriers' own conduction of heat would leave a poor thermoelectric.", "The remaining notes are on the crystal's structure and ground state.", "The ground state's bands, in r²SCAN, touch or overlap only slightly, and that functional can close a real gap."]}, "run_times": {"this_property": ["r²SCAN+SOC single point with band energies, 12 runs (20 atoms, 150 k-points): from 57 s (bands at 8 k-points) to 3.6 min (bands at 47 k-points) on 16 vCPUs, summing to 28 min.", "Gaussian-process model of a hybrid's correction to the bands, 5 runs: 2 to 3 s each on 4 vCPUs (AMD EPYC), summing to 12 s.", "HSE06+SOC single point with band energies, 9 runs (20 atoms, 18 k-points, bands at 6 k-points, light settings): 3.5 to 8.9 min each on 16 vCPUs (Intel Xeon), summing to 62 min.", "BoltzTraP2, band interpolation and Boltzmann transport (20 atoms, 12 bands, 157 irreducible k-points): 9 s on 4 vCPUs (AMD EPYC).", "BoltzTraP2, band interpolation and search for valleys (20 atoms, 12 bands, 157 irreducible k-points): 7 s on 4 vCPUs (AMD EPYC).", "Together these used 24 vCPU-hours."]}}